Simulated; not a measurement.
{"formula": "Zr4ReZn3", "space_group": "P4/mmm", "property": "relaxed structure and formation energy", "method": {"name": "r²SCAN", "program": "dft", "known_error": "On alloys and other crystals with few anions or none in our tests, it missed measured formation enthalpies by 0.05 eV per atom and volumes by 1.5% on average. Its competing phases and elements may have used any of our builds. Put on one zero, their energies agreed within 0.13 meV per atom in nine of ten, but about one magnetic run in fifty ended in another state."}, "notes": ["A learned potential took the relaxation's first steps, and DFT finished it. No distortion of lower symmetry was looked for, except any that an order of spins or orbitals brings, so the crystal may be unstable against one.", "The values with spin–orbit coupling rest on a further run, with no atom moved. All the others leave it out.", "The hull is built from a list of measured and predicted phases of these elements, in the same method. Most of those were relaxed by a learned potential and then loosely by DFT, which in a few left the potential's cell as it was.", "In our tests the cohesive energies of 22 transition metals missed by 0.4 eV per atom on average, and a compound carries its elements' errors in proportion.", "The states at the Fermi level are averaged over about 0.1 eV.", "A label such as Zr1 counts that element's sites, in the structure's order.", "The formation energy is relative to ω-Zr (lower in r²SCAN than its usual form), hcp Re and hcp Zn.", "Our list of phases has no other structure of this formula, so none was compared."], "values": {"formation_energy_eV_per_atom": -0.343, "energy_above_hull_meV_per_atom": 0, "cohesive_energy_eV_per_atom": 4.68, "band_gap_eV": 0.0, "states_at_fermi_level_per_eV_per_atom": 0.4, "unenhanced_sommerfeld_coefficient_mJ_per_K2_per_mol_of_atoms": 0.95, "density_g_per_cm3": 8.46, "volume_Å3_per_atom": 18.34, "magnetic_order": "none", "formation_energy_with_spin_orbit_eV_per_atom": -0.335, "band_gap_with_spin_orbit_eV": 0.0, "states_at_fermi_level_with_spin_orbit_per_eV_per_atom": 0.4, "dimensions_of_bonding": 3, "is_polar": false, "nearest_neighbours_Å": {"Zr–Re": 2.83, "Zr–Zn": 2.88}, "neighbours": {"Zr1": "4 Re at 2.83 Å, 4 Zn at 2.91 Å and 6 Zr (1 at 3.14, 4 at 3.34 and 1 at 3.35 Å)", "Zr2": "8 Zn (4 at 2.88 and 4 at 2.89 Å) and 6 Zr (1 at 3.33, 4 at 3.34 and 1 at 3.35 Å)", "Re": "8 Zr at 2.83 Å, 2 Zn at 3.27 Å and 4 Re at 3.34 Å", "Zn1": "8 Zr at 2.89 Å and 6 Zn (2 at 3.30 and 4 at 3.34 Å)", "Zn2": "8 Zr (4 at 2.88 and 4 at 2.91 Å), 1 Re at 3.27 Å and 5 Zn (1 at 3.30 and 4 at 3.34 Å)"}, "lowest_mixture_of_other_formulas": [{"formula": "Zr5ReZn4", "space_group": "P4/mmm", "share_of_atoms": 0.938, "formation_energy_eV_per_atom": -0.34, "structure_is_from": "Alexandria"}, {"formula": "Zr21Re25", "space_group": "R-3c", "share_of_atoms": 0.058, "formation_energy_eV_per_atom": -0.387}, {"formula": "Zr", "share_of_atoms": 0.005}], "energy_above_that_mixture_meV_per_atom": -1}, "structure": {"cell": {"a": 3.339, "c": 13.154}, "sites": [["Zr", "2g", 0, 0, 0.1193], ["Zr", "2g", 0, 0, 0.3736], ["Re", "1c", 0.5, 0.5, 0], ["Zn", "1d", 0.5, 0.5, 0.5], ["Zn", "2h", 0.5, 0.5, 0.2489]], "relaxed_in": "r²SCAN", "before_relaxation": {"source": "a calculated one from the Alexandria database", "space_group": "P4/mmm", "cell": {"a": 3.362, "c": 13.163}, "sites": [["Zr", "2g", 0, 0, 0.1198], ["Zr", "2g", 0, 0, 0.374], ["Re", "1c", 0.5, 0.5, 0], ["Zn", "1d", 0.5, 0.5, 0.5], ["Zn", "2h", 0.5, 0.5, 0.2493]]}}, "notes_on_the_results": {"notes": ["The relaxed crystal is itself among the listed phases, one from Alexandria.", "No lower state came from starting with parallel or opposed spins."]}, "run_times": {"relaxation_and_ground_state": ["The learned potential PET-MAD, first guess at the structure, which DFT may not use (8 atoms): 16 s on 4 vCPUs (AMD EPYC).", "r²SCAN single point, 10 runs: from 19 s (8 atoms, 256 k-points, light settings) to 88 s (16 atoms, 128 k-points, spin-polarised, light settings) on 4 vCPUs (Intel Xeon), summing to 7.5 min.", "r²SCAN single point (16 atoms, 128 k-points, spin-polarised, light settings): 20 s on 16 vCPUs (Intel Xeon).", "r²SCAN relaxation (8 atoms, 256 k-points, 5 steps): 27 s on 4 vCPUs (Intel Xeon).", "r²SCAN single point with band energies (8 atoms, 288 k-points, bands at 169 k-points): 42 s on 4 vCPUs (Intel Xeon).", "r²SCAN single point with density of states (8 atoms, 144 k-points, 1,152-point k-mesh for the density of states): 39 s on 4 vCPUs (Intel Xeon).", "r²SCAN+SOC single point with density of states (8 atoms, 144 k-points, 1,152-point k-mesh for the density of states): 25 s on 16 vCPUs (Intel Xeon).", "Together these used 50 vCPU-minutes."]}}